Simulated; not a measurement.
{"formula": "KH3Cl4", "space_group": "R-3c", "property": "lattice thermal conductivity", "of": {"temperature_K": 600}, "method": {"name": "the phonons' Boltzmann equation with three-phonon, four-phonon and isotope scattering, and wave-like tunnelling between branches, on forces from r²SCAN", "program": "The DFT code, phono3py 4.13 and FourPhonon 1.3, with our own scripts for the force constants", "known_error": "In our tests near 300 K, some in PBEsol, crystals that were too anharmonic for this method or had imaginary modes came out at 0.3 to 4 times the measured value."}, "notes": ["The crystal is taken as perfectly ordered, and any mixing of its elements on one kind of site, as in a solid solution, would usually lower the conductivity, and greatly if their masses differ widely.", "An element's sites are numbered in the order in which the structure lists them.", "Wavevectors q are in the reciprocal axes of the conventional cell.", "The remaining notes are on the crystal's structure and ground state.", "The gap of a halide in r²SCAN is typically 25 to 35% too narrow, by our tests."], "caution": "Some of these results are doubtful; see the notes after them.", "structure": {"cell": {"a": 9.597, "c": 12.838}, "sites": [["K", "6b", 0, 0, 0], ["H", "18e", 0.2056, 0, 0.25], ["Cl", "6a", 0, 0, 0.25], ["Cl", "18e", 0.3453, 0, 0.25]], "relaxed_in": "r²SCAN", "starting_structure": "a guess, made by putting other elements into another crystal's structure, and relaxing or resizing it with learned potentials"}, "values": {"conductivity_W_per_m_K": null}, "ground_state": {"method": "r²SCAN", "program": "dft", "energy_above_hull_meV_per_atom": 0, "magnetic_order": "none"}, "notes_on_the_results": {"notes": ["The conductivity isn't settled, since in displacements as large as thermal motion's at 600 K the cubic forces are 43.1% of the harmonic ones, and we trust force constants of the lattice at rest only up to 30%. The fitted force constants give no imaginary phonon.", "Its phonons' widths are on average 83.7% of their frequencies, counting none as over 100%, where we trust this perturbation theory only up to 8%. Without four-phonon scattering, whose calculated rates are unsure once they are so high, the mean width would be 17.8%. The solution itself came to 1.22 W/(m K), as a mean over directions. That and the figures below may be far off, and count as no values. In our tests, crystals that were too anharmonic mostly came out at 0.4 to 0.9 times their measured conductivities, but CuI at 4 times. The force constants were fitted to the forces in 84 randomly displaced supercells, with Born charges found by perturbation theory with r²SCAN.", "By direction, the solution came to 1.78 W/(m K) in the plane of a and b, and 0.11 along c.", "The heat capacity is 1.66 MJ/(m³ K). In displacements as large as classical thermal motion's, the cubic forces are 43% of the harmonic ones. The strongest bonds set that figure, which says little of a loosely held atom. Over all the modes, most of which carry little heat, the phonons' widths are on average 83.7% of their frequencies, and would be 17.8% without four-phonon scattering. Four-phonon collisions make 63% of the scattering of those that carry the heat.", "Half of the heat is carried by phonons below 30 cm⁻¹, and nine tenths below 117, in a spectrum that reaches 2319 and whose widest gap runs from 625 to 2065. Half is carried by free paths of over 0.44 nm, in modes that hold 0.81% of the heat capacity. Half is carried by phonons that are faster than 1.6 km/s, and half by those that live longer than 0.29 ps. These medians follow whichever modes still carry the heat, so more scattering can raise them. Those figures are of the mean over directions. In the worst one, half of the heat is carried by modes that hold 1.4% of the heat capacity, and the carriers' velocities have a median component that way of 1.3 km/s, and their lifetimes a median of 0.11 ps. In the best, those are 0.29%, 1.2 km/s and 0.35 ps.", "By frequency, in steps of 20 cm⁻¹ from zero, the shares of the heat are 27, 30, 4, 13, 11, 7 and 4%, with 4% above 140. By branch, counted from the lowest at each wavevector, the first 6 carry 12, 27, 19, 0, 0 and 0%, and the other 42 together 41%.", "These are the 8 modes with the largest shares of the heat on this mesh of 375 wavevectors, each with its number of equivalent wavevectors, its frequency, speed and lifetime, and their joint share: branch 2 at q = (1/5, 0, 0), ×6, 15 cm⁻¹, 1.9 km/s, 1.5 ps, 7.3%; branch 3 at q = (1/5, 0, 0), ×6, 28 cm⁻¹, 3.3 km/s, 0.47 ps, 6.8%; branch 3 at q = (0, 0, 1/5), ×2, 16 cm⁻¹, 2.9 km/s, 2.1 ps, 4.9%; branch 2 at q = (0, 1/5, 1/5), ×6, 17 cm⁻¹, 1.8 km/s, 1.2 ps, 4.0%; branch 2 at q = (1/5, 0, 1/5), ×6, 18 cm⁻¹, 1.8 km/s, 0.94 ps, 3.4%; branch 3 at q = (0, 1/5, 1/5), ×6, 31 cm⁻¹, 3.0 km/s, 0.35 ps, 3.3%; branch 3 at q = (1/5, 0, 1/5), ×6, 30 cm⁻¹, 3.0 km/s, 0.31 ps, 3.0%; branch 2 at q = (1/5, 1/5, 1/5), ×12, 27 cm⁻¹, 1.7 km/s, 0.48 ps, 2.4%. The modes nearest Γ also stand for the longer waves that the mesh misses, so their shares, and those of the lowest frequencies, depend on the mesh. The four-phonon rates are sampled at random, so the lifetime and share of a mode that is scattered mostly that way can be far off.", "It would be 8% higher without four-phonon scattering, the same with one isotope of each element, and the same by relaxation times, which treat every collision as resisting the flow. Tunnelling between modes gives 98% of it, or 1.2 W/(m K), which is left out of the shares of the heat above. In grains of 100 nm, whose walls scatter every phonon, it is 1.22 W/(m K), or 100% as much. That includes 1.2 W/(m K) of tunnelling, which was calculated again with the walls' scattering added to the modes' widths. Of the heat in those grains, tunnelling aside, half is carried below 31 cm⁻¹ and nine tenths below 118, and the lowest three branches carry 57%. With tunnelling, the conductivity within such a grain is 1.78 W/(m K) along a, 1.78 along b and 0.11 along c. Tunnelling isn't calculated again for the mean values without four-phonon scattering and with one isotope of each element, but is held at 1.2 W/(m K).", "By the fitted force constants, the lowest optical mode at Γ is 46 cm⁻¹, moving the atoms mostly along c, with 100% of its kinetic energy on Cl (93% on Cl2); and the lowest mode of the waves that double the cell, at q = (1/2, 0, 1/2), is 35 cm⁻¹, with 92% of its kinetic energy on Cl (82% on Cl2 and 11% on Cl1). Under 40 cm⁻¹ the fit can be off by tens of cm⁻¹, and can hide a weak instability. A mode can be low because its atoms are heavy, so these shares needn't show which atom is held most loosely.", "At 600 K its phonons are strongly damped. Heat then also shifts their frequencies, which is left out, and can change the value by a third or more. The widths and the four-phonon share may be too high, and the conductivity too low, since the crystal has stiff bonds, with phonons up to 2319 cm⁻¹, and where such bonds swing, as in a molecular ion, this method can overstate four-phonon scattering. Hydrogen's zero-point motion is large, and its effect on the force constants is left out. In our test, r²SCAN gave LiH 1.5 times its measured conductivity, and NaH 3 times a pressed pellet's.", "A separate calculation of its harmonic spectrum, by frozen waves, found no imaginary mode at its own wavevectors.", "The remaining notes are on the crystal's structure and ground state.", "The crystal's relaxation began in space group R3c with 16 atoms in the primitive cell, and ended within 0.03 Å of the higher symmetry of space group R-3c."]}, "run_times": {"this_property": ["Drawing of randomly displaced supercells: 2 s on 4 vCPUs (AMD EPYC).", "r²SCAN single point, 70 runs: from 4 s (80 atoms, 2 k-points) to 22 s (80 atoms, 2×2×2 k-mesh) on 16 vCPUs, summing to 10 min.", "r²SCAN single point, 18 runs: from 13 s to 25 s (both of those: 48 atoms, 4 k-points) on 4 vCPUs (Intel Xeon), summing to 5.9 min.", "r²SCAN DFPT permittivity and Born charges with their ground state (16 atoms, 32 k-points, further k-points of its own for the field's response): 8 s on 16 vCPUs (Intel Xeon).", "phono3py and FourPhonon, phonon Boltzmann transport with three-phonon scattering and randomly sampled four-phonon processes, after a fit of force constants to given forces (16 atoms, 375 three-phonon q-points): 3.7 min on 16 vCPUs (AMD EPYC).", "Together these used 4.1 vCPU-hours."]}}